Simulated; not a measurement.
{"formula": "KNa2PuBr6", "space_group": "R3", "property": "effective masses", "method": {"name": "r²SCAN+rVV10 without spin–orbit coupling or phonons, as the bare bands' conductivity masses, averaged over each edge's carriers at 300 K", "program": "The DFT code and BoltzTraP2 26.3.1"}, "notes": ["A carrier's mass is the harmonic mean over directions.", "The distance to the next band is the least at one k-point, among the states within 0.1 eV of the edge.", "The masses are averaged over magnetic domains.", "A density-of-states mass is that of one band with both spins which would hold as many carriers.", "The moments are held in their order, which a real crystal may have lost at 300 K. Another order, even of nearly the same energy, can halve or double a heavy mass.", "Values are capped at 50 mₑ. A heavier mass is only rough, and the interpolation's noise can make it far too light.", "In reality an actinide's 5f bands are much changed by spin–orbit coupling and by correlation, which are left out, so the figures for any edge that is made of them are only a rough guide.", "Coordinates of k are in the reciprocal axes of the conventional cell.", "The remaining notes are on the crystal's structure and ground state.", "A partly filled 5f shell has several states in r²SCAN, and a calculation can end in one that is up to 0.1 eV per atom above the lowest, with another gap and another ranking of the magnetic orders.", "r²SCAN puts the filled 5f levels of plutonium too high and the empty ones too low, so the real gap may be much wider than r²SCAN's, as it was by 1.5 to 2 eV in our tests of three dioxides.", "With spin–orbit coupling a gap in r²SCAN+rVV10 is usually too narrow, so it needn't be nearer the real one than the gap without.", "r²SCAN+rVV10 can choose the wrong magnetic order, or give one to a crystal that really has none."], "caution": "Some of these results are doubtful; see the notes after them.", "structure": {"cell": {"a": 7.479, "c": 20.369}, "sites": [["K", "3a", 0, 0, 0], ["Na", "3a", 0, 0, 0.1969], ["Na", "3a", 0, 0, 0.7098], ["Pu", "3a", 0, 0, 0.5167], ["Br", "9b", 0.0074, 0.3284, 0.1114], ["Br", "9b", 0.0667, 0.7162, 0.2748]], "relaxed_in": "r²SCAN+rVV10", "starting_structure": "a calculated one from the Alexandria database"}, "values": {"electron_mass_mₑ": "over 50", "electron_density_of_states_mass_mₑ": 25, "effective_density_of_conduction_states_at_300_K_per_cm3": 3.1e+21, "conduction_bottom_at": "zone-boundary point k = (0, 0.5, 1)", "distance_to_the_next_conduction_band_of_its_spin_eV": 0.0, "distance_to_the_conduction_bottom_of_the_other_spin_eV": 1.68, "hole_mass_mₑ": "over 50", "hole_masses_by_direction_mₑ": {"in the ab plane": "over 50", "along c": "over 50"}, "hole_density_of_states_mass_mₑ": 22, "effective_density_of_valence_states_at_300_K_per_cm3": 2.6e+21, "valence_top_at": "zone-boundary point k = (0.5, 0, 0.5)", "distance_to_the_next_valence_band_of_its_spin_eV": 0.21, "distance_to_the_valence_top_of_the_other_spin_eV": 1.78}, "ground_state": {"method": "r²SCAN+rVV10", "program": "dft", "energy_above_hull_meV_per_atom": 43, "magnetic_order": "ferromagnetic", "kind_of_order_is_decided_in_this_method": false}, "notes_on_the_results": {"notes": ["The conduction band comes within 0.02 eV of its bottom at the zone-boundary point k = (0.5, 0, 0.5) too.", "Electrons, whose edge lies at the zone-boundary point k = (0, 0.5, 1): 190 mₑ in all directions. Their band comes within 0.02 eV of that edge at the zone-boundary point k = (0.5, 0, 0.5), where the gap counts as direct. Their density-of-states mass, that of one band with both spins which would hold as many carriers as all their valleys do, is 24.9 mₑ. At the edge's own wavevector, the next band of its spin lies 0.02 eV higher. Among the states within 0.1 eV of the edge, that vertical distance falls to zero. The other spin's edge lies about 1.68 eV higher.", "Holes, whose edge lies at the zone-boundary point k = (0.5, 0, 0.5): 3700 mₑ in the ab plane and 38000 along c, with a harmonic mean of 5300. Their density-of-states mass, that of one band with both spins which would hold as many carriers as all their valleys do, is 22.1 mₑ. At the edge's own wavevector, the next band of its spin lies 0.21 eV lower. Among the states within 0.1 eV of the edge, that vertical distance is no smaller. The other spin's edge lies about 1.78 eV lower.", "HSE06 puts the valence top at Γ, so the holes' masses may differ from these.", "The gap of these bands, 1.11 eV, is well under HSE06's, 3.53, so their edges may be other states than the real ones, or have other shapes.", "The remaining notes are on the crystal's structure and ground state.", "The ground state's moments on plutonium are the spins alone, without the orbital moments that spin–orbit coupling brings. The real moments on plutonium, and their order, may be quite different, or they may vanish.", "The magnetic order is undecided, since the lowest states are too close to rank with confidence.", "A distortion to a lower symmetry shifts atoms by up to 0.03 Å, which is averaged out in the structure that is given."], "on_the_method": {"known_error": "We have no test on magnets or on bands as narrow as its electrons' and holes', whose masses depend strongly on the functional, and whose real carriers often hop as small polarons."}}, "run_times": {"this_property": ["r²SCAN+rVV10 single point with band energies, 5 runs (10 atoms, 5×5×5 k-mesh, spin-polarised): from 4.1 min (bands at 1 k-point) to 13 min (bands at 92 k-points) on 16 vCPUs, summing to 43 min.", "BoltzTraP2, band interpolation and Boltzmann transport (10 atoms, 5 bands, 92 irreducible k-points): 3 s on 4 vCPUs (Intel Xeon).", "Together these used 11 vCPU-hours."]}}